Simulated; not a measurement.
{"defect": "interstitial O", "place": "1.4 Å into the amorphous HfO₂ from interface 2, amorphous In₃GaZn₂O₈ over amorphous HfO₂", "stack": "amorphous HfO₂ on amorphous In₃GaZn₂O₈", "series": ["interstitial O in a stack of amorphous HfO₂ on amorphous In₃GaZn₂O₈, by its depth at interface 2, amorphous In₃GaZn₂O₈ over amorphous HfO₂"], "model": "The clean cell has 260 atoms and is 11.0 × 11.0 Å in the plane. It repeats 14 Å of amorphous In₃GaZn₂O₈ and 12 Å of amorphous HfO₂, with no vacuum. The periodic stack has 14 Å of amorphous In₃GaZn₂O₈ and 12 Å of amorphous HfO₂, with two abrupt interfaces and no hydrogen. Both glasses were melted and quenched together, with walls to keep their cations from mixing, on the learned potential NEP89, and then annealed on the learned potential PET-MAD, while a restraint kept the layers from polarising along the normal. This one was chosen from 8 that r²SCAN relaxed, by their energies, gaps, built-in fields and odd coordinations. It was quenched as InGaZnO₄, and In then replaced half of the Ga, evenly in depth and on the sites with more neighbours. r²SCAN aged it by keeping whichever of 812 local disturbances lowered it, and relaxed its atoms and its period at a fixed area. The glass rearranged on that replacement, with atoms moving by up to 2.3 Å, so a site may have other neighbours than in the InGaZnO₄ stack. The disorder of so small a cell leaves a built-in field of about 0.4 V/nm in the amorphous In₃GaZn₂O₈, in r²SCAN. It is one model of many possible local structures.", "method": "Plane-wave PAW DFT in our DFT code, with waves that fade out about a cutoff of 510 eV and end at 561, the one k-point (¼, ¼, ¼) and 0.01 eV of Gaussian smearing. The meta-GGA r²SCAN and the screened hybrid HSE06 each relaxed all the atoms, at a fixed lattice. The learned potential PET-MAD, which knows no charge, relaxed 78 starts near this site and proposed 31 forms. Rough neutral single points, and then the relaxed states' orbitals, suggested which charges could be stable with the Fermi level between about -0.2 and 3.9 eV on HSE06's scale below. No charge past ±4 was tried, nor past ±2 in a cell that differs from the clean one only by an O atom or an added H. r²SCAN relaxed the likeliest forms, and some that were built by rule, with the charge +2, +1, 0, −1 or −2. In each charge that it held, it also relaxed any new form among the lowest two that another learned potential found from those forms and 32 or more distortions. That search had two rounds, whose starts and forms are counted together, repeats included. The second had more and other distortions, and handed up to twice as many forms to r²SCAN. HSE06 relaxed the lowest of them and further starts, with the charge 0, −1 or −2. Each charge's lowest state was then solved again, in every functional, with a free spin and a search for lower electronic states. A charge counts only if it stays at the defect. Its periodic images are removed by this study's own solution of Komsa and Pasquarello's model, with a Gaussian charge and a fitted dipole between layers of calculated permittivity, lined up at the far atoms. As a check, HSE06 relaxed each state again in a cell of twice the area, without that search. A layer's band edges are calculated apart, in the same functional on a k-mesh, and lined up by the potential at its inner atoms. They are the bulk material's, and lack a thin layer's confinement, though a monolayer's are those of the lone sheet. A crystal's have r²SCAN's shift from spin–orbit coupling, which nothing else has, and a glass's lie in the tails of its bands. No energy has vibrations or temperature.", "known_errors": "Against 10 measured levels of dangling bonds at Si and SiC under SiO₂, HSE06 was 0.58 eV off on average (28% of the gap). That failed our check, as it did no better between like cases than predicting no change. On Si its +1/0 levels were on average 0.31 eV too low (28%), and its 0/−1 levels 0.13 eV too high (12%). On SiC those of a C adatom over a second-layer C, which may not be the measured centre, were 2.01 eV too high (62%). Against 46 measured levels of main-group defects in bulk crystals, placed in the middle of such stacks' channels, HSE06 gave a value for 43, and was 0.13 eV off on average (7% of the gap). That missed our marks, but beat predicting no change between like cases. Against 24 measured levels of transition metals placed likewise, HSE06 was 0.18 eV off on average (13% of the gap). That passed our check. Against 9 measured levels in insulators, which are less surely assigned, HSE06 gave a value for 7, and was 0.54 eV off on average (8% of the insulator's calculated gap), mostly too low. That missed our marks, but beat predicting no change between like cases. Against 36 measured valence offsets at insulators, HSE06 was 0.73 eV off on average (36% of their size), mostly too low. That missed our marks, but beat predicting no change between like cases. HSE06's isotropic hyperfine couplings were a median of 22% from 9 measured ones. That missed our marks, but beat predicting no change between like cases. A 4×4 k-mesh moved r²SCAN's formation energies of seven defects by up to 0.03 eV (about 1%) in a stack on Si that is 12 Å wide, and a Si vacancy's by 0.18 eV (about 5%) in one of 11 Å. The search for forms had one round unless the method says two, and it can miss a lower one, above all in a glass. After one round, a harder search put some charge over 0.1 eV lower in r²SCAN in 18 of 70 random defects, by 0.55 eV on average (19% of those formation energies) and up to 1.3. After two, a third round did so in 8 of 50 others, by 0.47 eV on average (23% of those formation energies) and up to 1.0. A state with fewer than two unpaired electrons had our DFT code's light search for lower electronic states, and its standard one lowered none of 180 such states. In 139 defects, VASP's r²SCAN levels on the same structures differed by 0.02 eV on average (0.8% of the first layer's HSE06 gap).", "notes": ["In HSE06's charge −1 and −2 the added atom has displaced one of the stack's own, which leaves O189 as the interstitial. ", "In HSE06's charge −1 and −2 the atoms that have moved or rebonded reach nearly or right across the cell, so that form may need its own periodic images. ", "The defect may have further levels in its own layer's wider gap, since a charge whose orbital lies in the bands of amorphous In₃GaZn₂O₈ can't be kept on it here.", "In HSE06 the valence band of amorphous HfO₂ reaches into the gap of amorphous In₃GaZn₂O₈, to 0.05 eV, so a level or a Fermi level under that lies in that band.", "At a level outside the gap of amorphous In₃GaZn₂O₈, one of the two charges would in time give its carrier to those bands. It stays at the defect here, since this thin cell's gap is wider or its own atoms hold it."], "conventions": "Edges, levels and orbitals count from each functional's own valence edge of amorphous In₃GaZn₂O₈, where that layer comes nearest to the defect. A formation energy has the Fermi level there, and exchanges atoms with O₂ molecules. Atoms keep their numbers in the clean stack. The near atoms' places count from the defect's centre, with z across the layers. Each is at its periodic image nearest that, so a bond may cross the cell's edge. An IAO charge is an atom's charge in our DFT code's intrinsic atomic orbitals. A distortion includes any shift of whole layers against each other, which so small a cell can exaggerate.", "band_edges_eV": {"HSE06": {"amorphous In₃GaZn₂O₈": {"valence": 0.0, "conduction": 2.26}, "amorphous HfO₂": {"valence": 0.05, "conduction": 5.61}}, "HISS": {"amorphous In₃GaZn₂O₈": {"valence": 0.0, "conduction": 3.19}, "amorphous HfO₂": {"valence": 0.05, "conduction": 6.41}}, "TASK": {"amorphous In₃GaZn₂O₈": {"valence": 0.0, "conduction": 2.07}, "amorphous HfO₂": {"valence": -0.13, "conduction": 5.19}}, "r²SCAN": {"amorphous In₃GaZn₂O₈": {"valence": 0.0, "conduction": 1.18}, "amorphous HfO₂": {"valence": -0.05, "conduction": 4.39}}}, "lowest held charges as the Fermi level rises through the gap of amorphous In₃GaZn₂O₈": {"HSE06": ["0", "−2"], "HISS": ["0", "−2"], "TASK": ["0", "−2"], "r²SCAN": ["0", "−2"]}, "charge_transition_levels": [{"charges": "0/−1", "eV": {"HSE06": 2.72, "HISS": 3.41, "TASK": 1.26, "r²SCAN": 1.45}, "against amorphous In₃GaZn₂O₈": {"over the conduction edge": ["HSE06", "HISS", "r²SCAN"], "in the gap": ["TASK"]}, "in_HSE06": {"both_charges_can_be_the_lowest": false, "mass_weighted_distortion_angstrom_root_u": 23.6, "note": "The two charges differ in their bonds, so the distortion and any relaxation energy include that rebonding, which may have a barrier.", "from the edges of amorphous In₃GaZn₂O₈, eV": {"over_valence": 2.72, "under_conduction": -0.46}, "from the edges of amorphous HfO₂, eV": {"over_valence": 2.67, "under_conduction": 2.89}}}, {"charges": "0/−2", "eV": {"HSE06": 1.89, "TASK": 0.75, "r²SCAN": 0.93}, "against amorphous In₃GaZn₂O₈": {"in the gap": ["HSE06", "HISS", "TASK", "r²SCAN"]}, "in_HSE06": {"both_charges_can_be_the_lowest": true, "mass_weighted_distortion_angstrom_root_u": 23.9, "note": "The two charges differ in their bonds, so the distortion and any relaxation energy include that rebonding, which may have a barrier.", "from the edges of amorphous In₃GaZn₂O₈, eV": {"over_valence": 1.89, "under_conduction": 0.37}, "from the edges of amorphous HfO₂, eV": {"over_valence": 1.84, "under_conduction": 3.71}}}, {"charges": "−1/−2", "eV": {"TASK": 0.23}, "against amorphous In₃GaZn₂O₈": {"in the gap": ["HSE06", "HISS", "TASK", "r²SCAN"]}, "in_HSE06": {"both_charges_can_be_the_lowest": false, "mass_weighted_distortion_angstrom_root_u": 6.7, "note": "The two charges differ in their bonds, so the distortion and any relaxation energy include that rebonding, which may have a barrier.", "from the edges of amorphous In₃GaZn₂O₈, eV": {"under_conduction": 1.2}, "from the edges of amorphous HfO₂, eV": {"over_valence": 1.01, "under_conduction": 4.54}, "at the fixed atoms of charge −1": {"vertical_level_eV": 2.57, "relaxation_energy_eV": 1.51}, "at the fixed atoms of charge −2": {"vertical_level_eV": 0.24, "relaxation_energy_eV": 0.82}}}], "charge_states": [{"charge": "0", "formation_energy_eV": {"HSE06": 0.78, "HISS": 0.72, "r²SCAN": 0.59}, "in_HSE06": {"net_spin_moment_mu_B": 0, "atoms": [{"atom": "O261", "bonds_angstrom": {"O67": 1.434, "Hf152": 2.104, "Hf141": 2.131}, "bond_angles_degrees": [71.2, 110.2, 161.0], "iao_charge": -0.39}, {"atom": "O67", "bonds_angstrom": {"O261": 1.434, "Hf152": 2.129, "Zn53": 2.203, "Hf145": 2.281}, "bond_angles_degrees": [69.3, 100.6, 104.7, 111.9, 115.0, 151.0], "iao_charge": -0.46, "iao_charge_in_the_clean_stack": -0.84}, {"atom": "Hf141", "bonds_angstrom": {"O94": 2.083, "O135": 2.102, "O126": 2.116, "O261": 2.131, "O189": 2.131, "O184": 2.168, "O208": 2.271}, "iao_charge": 1.54, "iao_charge_in_the_clean_stack": 1.53}], "new_bonds_angstrom": {"O67–O261": 1.43, "Hf141–O261": 2.13, "Hf152–O261": 2.1}, "broken_bonds_angstrom": {"O67–Hf141": 2.95}, "largest_move_of_a_host_atom_angstrom": {"within 5 Å": 0.71, "beyond": 0.12}, "included_correction_for_periodic_images_eV": 0.0, "near_atoms_angstrom": {"O261": [0.0, 0.0, 0.0], "O67": [0.27, -1.27, 0.62], "Hf152": [1.76, 0.16, 1.14], "Hf141": [-1.31, -0.25, -1.66], "O189": [-1.2, 1.81, -1.14], "O184": [0.34, -1.59, -2.1], "O192": [1.02, 2.26, 0.99], "O94": [-2.52, -1.17, -0.24], "O224": [2.57, -1.04, -0.39], "O186": [-2.27, 1.33, 1.27], "O231": [0.54, 0.39, 2.97], "Zn53": [-1.59, -2.36, 1.08], "Hf145": [1.34, -2.78, -0.71], "Hf155": [-1.02, 2.91, 0.79], "Zn44": [-1.43, 0.43, 2.84], "O135": [-0.31, 0.7, -3.25], "O110": [-1.33, -1.66, 2.88], "O126": [-2.01, -1.73, -3.01], "O208": [-3.46, 0.36, -2.04]}}, "change of HSE06's formation energy in a cell of twice the area, eV": -0.01, "higher_forms_without_the_electronic_search": {"r²SCAN": [{"eV_higher": 0.52, "net_spin_moment_mu_B": 0, "new_bonds_angstrom": {"In5–O260": 2.39, "In24–O231": 2.19, "In27–O240": 2.24, "In36–O222": 2.28, "Zn44–O261": 2.22, "O67–O261": 1.49, "Hf144–O195": 2.54, "Hf152–O261": 2.05}, "broken_bonds_angstrom": {"In5–O195": 3.29, "In27–O207": 2.86, "Hf152–O231": 3.21}}, {"eV_higher": 0.71, "net_spin_moment_mu_B": 0, "new_bonds_angstrom": {"Zn44–O261": 2.01, "Hf169–O261": 2.18, "O186–O261": 1.48}, "broken_bonds_angstrom": {"Zn44–O186": 2.81, "Hf155–O238": 3.1}}, {"eV_higher": 1.05, "net_spin_moment_mu_B": 0, "new_bonds_angstrom": {"In35–O186": 2.32, "O94–O261": 1.48, "Hf141–O261": 2.12, "Hf169–O261": 2.05}}, {"eV_higher": 1.4, "net_spin_moment_mu_B": 0, "new_bonds_angstrom": {"Zn44–O261": 2.28, "Zn53–O261": 2.04, "O67–O261": 1.45, "O94–Hf176": 2.38, "Hf141–O261": 2.15}, "broken_bonds_angstrom": {"Zn53–O94": 2.66}}, {"eV_higher": 2.21, "net_spin_moment_mu_B": 0, "new_bonds_angstrom": {"In5–O260": 2.41, "In24–O231": 2.27, "In31–O244": 2.22, "In35–O230": 2.26, "Zn44–O261": 1.96, "Zn49–O98": 2.11, "Zn53–O67": 2.1, "Zn53–O261": 1.99, "O99–Hf162": 2.09, "Hf144–O195": 2.53, "Hf149–O186": 2.12, "Hf157–O244": 2.83, "Hf169–O261": 2.08}, "broken_bonds_angstrom": {"In5–O195": 3.31, "In32–O230": 2.97, "Zn44–O186": 3.68, "Zn53–O99": 2.99, "O98–Hf169": 3.04, "O106–Hf162": 2.94, "Hf152–O231": 3.05, "Hf155–O238": 3.23, "Hf158–O219": 3.25}}]}}, {"charge": "−1", "formation_energy_eV": {"HSE06": 3.5, "HISS": 4.13, "r²SCAN": 2.04}, "in_HSE06": {"net_spin_moment_mu_B": 1, "atoms": [{"atom": "O261", "bonds_angstrom": {"Zn44": 2.116, "Hf155": 2.138, "Hf169": 2.194}, "bond_angles_degrees": [105.5, 112.3, 136.3], "iao_charge": -0.67}, {"atom": "In5", "bonds_angstrom": {"O250": 2.019, "O105": 2.055, "O249": 2.07, "O260": 2.384, "O191": 2.387}, "iao_charge": 1.19, "iao_charge_in_the_clean_stack": 1.2}, {"atom": "O195", "bonds_angstrom": {"In2": 2.121, "In15": 2.144, "Hf143": 2.168, "Hf144": 2.532}, "bond_angles_degrees": [84.2, 91.3, 94.6, 104.3, 114.6, 141.1], "iao_charge": -0.84, "iao_charge_in_the_clean_stack": -0.85}, {"atom": "In9", "bonds_angstrom": {"O132": 2.051, "O260": 2.136, "O65": 2.138, "O83": 2.2, "O250": 2.355, "O121": 2.361}, "iao_charge": 1.17, "iao_charge_in_the_clean_stack": 1.18}, {"atom": "O218", "bonds_angstrom": {"Ga20": 2.014, "In15": 2.081, "Zn42": 2.083}, "bond_angles_degrees": [96.7, 100.5, 156.2], "iao_charge": -0.94, "iao_charge_in_the_clean_stack": -0.91}, {"atom": "In32", "bonds_angstrom": {"O192": 2.076, "O70": 2.121, "O231": 2.143, "O75": 2.147, "O93": 2.205, "O233": 2.29}, "iao_charge": 1.17, "iao_charge_in_the_clean_stack": 1.17}, {"atom": "O230", "bonds_angstrom": {"Zn50": 2.05, "Hf155": 2.111, "Zn44": 2.124, "In35": 2.184}, "bond_angles_degrees": [88.1, 92.5, 106.2, 108.6, 131.4, 132.3], "iao_charge": -0.91, "iao_charge_in_the_clean_stack": -0.99}, {"atom": "In36", "bonds_angstrom": {"O220": 2.049, "O69": 2.097, "O240": 2.147, "O102": 2.19, "O222": 2.358}, "iao_charge": 1.18, "iao_charge_in_the_clean_stack": 1.18}], "new_bonds_angstrom": {"In5–O260": 2.38, "In24–O231": 2.19, "In27–O238": 2.49, "In35–O230": 2.18, "In36–O222": 2.36, "Zn44–O261": 2.12, "Zn49–O98": 2.19, "Zn50–O125": 2.06, "Zn53–O67": 2.09, "O99–Hf149": 2.44, "O99–Hf162": 2.41, "Hf141–O186": 2.2, "Hf142–O186": 2.15, "Hf144–O195": 2.53, "Hf151–O189": 2.45, "Hf152–O189": 2.15, "Hf155–O261": 2.14, "Hf169–O261": 2.19}, "broken_bonds_angstrom": {"In5–O195": 3.33, "In9–O218": 2.81, "In32–O230": 3.32, "In36–O181": 2.69, "Zn44–O186": 4.63, "Zn53–O99": 3.14, "O94–Hf148": 2.97, "O98–Hf169": 3.19, "Hf141–O208": 3.34, "Hf152–O231": 3.26, "Hf155–O238": 3.8, "Hf158–O219": 3.08}, "largest_move_of_a_host_atom_angstrom": {"within 5 Å": 2.64, "beyond": 0.92}, "hirshfeld_spins": {"O261": 0.56, "O230": 0.23, "O94": 0.14}, "hyperfine_couplings_MHz": [{"atom": "O261", "isotope": "O-17", "isotropic": -43.5, "principal_values": [-243.7, 56.4, 56.9]}, {"atom": "O230", "isotope": "O-17", "isotropic": -46.6, "principal_values": [-132.3, -4.0, -3.6]}, {"atom": "O94", "isotope": "O-17", "isotropic": -17.7, "principal_values": [-68.7, 7.5, 8.0]}, {"atom": "Zn50", "isotope": "Zn-67", "isotropic": -8.4, "principal_values": [-12.8, -10.2, -2.1]}], "localised_orbitals": [{"eV": 2.28, "spin": "down", "filling": 0.0, "share_on_the_near_atoms": 0.88, "largest_shares": {"O261": 0.5, "O230": 0.2, "O94": 0.13}}], "included_correction_for_periodic_images_eV": 0.0, "near_atoms_angstrom": {"O67": [0.24, -1.05, 0.34], "O189": [0.63, 1.21, -0.72], "Hf141": [-0.79, -0.28, -1.39], "Hf152": [1.77, 0.22, 0.81], "O261": [0.89, 1.21], "O94": [-0.95, -0.29], "Zn53": [-1.48, -1.94, 1.14], "O186": [-1.71, 1.71, -1.26], "O184": [0.6, -1.6, -2.18], "O192": [1.02, 2.26, 1.33], "Hf155": [-0.92, 2.63, 0.55], "O224": [2.72, -1.07, -0.45], "Hf145": [1.24, -2.8, -0.61], "O135": [-0.3, 0.63, -3.22], "Zn44": [-1.32, 0.57, 3.2], "O110": [-1.19, -1.47, 2.97], "Hf169": [-3.8, 0.53, 0.06], "O231": [0.53, 0.63, 3.79], "O230": [-1.55, 2.58, 2.56], "O233": [3.06, 0.77, 2.4], "In32": [2.37, 3.3], "In35": [-3.54, 2.56, 3.45], "Zn50": [-1.07, 4.37, 3.44], "O222": [2.32, -1.15, 5.08], "O102": [0.92, -3.81, 4.25], "O70": [0.88, 4.24, 3.9], "O75": [3.68, 3.16, 3.25], "O93": [2.22, 2.22, 5.43], "In36": [2.66, -3.44, 5.53], "O220": [1.48, -3.21, 7.18], "O69": [4.57, -2.98, 6.27], "O240": [3.25, -5.48, 5.83], "O83": [3.2, 2.76, 10.29], "Hf143": [-5.24, 0.0, -9.89], "Zn42": [4.06, -0.26, 10.47], "Hf144": [2.72, -1.33, -10.88], "O260": [-5.29, 1.15, 9.91], "O105": [-2.97, -0.6, 11.17], "O65": [5.39, 4.4, 9.28], "O121": [-3.39, 3.46, 10.99], "Ga20": [2.18, 1.83, 11.69], "In9": [5.3, 3.0, 10.89], "O195": [4.92, -0.48, -11.82], "O218": [3.91, 0.92, 12.18], "In5": [-4.53, 0.41, 12.05], "O249": [5.38, -1.3, 11.64], "In15": [3.99, 1.34, -12.47], "O191": [-3.08, -0.15, -12.82], "O132": [4.96, 4.57, 12.17], "O250": [-4.84, 2.2, 12.93], "In2": [4.71, -2.1, -13.17]}}, "higher_forms_without_the_electronic_search": {"r²SCAN": [{"eV_higher": 0.3, "net_spin_moment_mu_B": 1, "new_bonds_angstrom": {"In5–O260": 2.48, "Zn53–O261": 2.09, "O67–Hf155": 2.76, "Hf144–O195": 2.56, "Hf145–O261": 2.17, "Hf152–O261": 2.05}, "broken_bonds_angstrom": {"In5–O195": 3.25, "O67–Hf145": 3.45, "Hf155–O238": 3.12}}, {"eV_higher": 0.33, "net_spin_moment_mu_B": 1, "new_bonds_angstrom": {"In5–O260": 2.4, "In24–O231": 2.2, "In27–O240": 2.25, "In35–O186": 2.17, "In36–O222": 2.27, "Zn44–O261": 1.98, "Zn49–O99": 2.16, "Hf144–O195": 2.54, "Hf149–O186": 2.39, "Hf151–O207": 2.26, "Hf155–O261": 2.26, "Hf169–O261": 2.1}, "broken_bonds_angstrom": {"In5–O195": 3.28, "In27–O207": 3.92, "Zn44–O186": 3.06, "Hf152–O231": 3.2, "Hf155–O238": 4.1, "Hf169–O208": 3.06}}, {"eV_higher": 0.4, "net_spin_moment_mu_B": 1, "new_bonds_angstrom": {"In5–O260": 2.36, "In24–O231": 2.09, "In27–O240": 2.19, "In35–O186": 2.3, "In36–O222": 2.23, "Zn44–O261": 2.0, "Zn50–O125": 2.17, "Hf144–O195": 2.52, "Hf151–O207": 2.31, "Hf152–O261": 2.06, "Hf155–O261": 2.4}, "broken_bonds_angstrom": {"In5–O195": 3.3, "In27–O207": 3.8, "Zn44–O186": 2.32, "Hf152–O231": 3.34, "Hf155–O238": 3.77}}, {"eV_higher": 0.45, "net_spin_moment_mu_B": 1, "new_bonds_angstrom": {"In5–O260": 2.35, "In13–O261": 2.34, "In24–O231": 2.07, "In27–O240": 2.25, "In36–O222": 2.24, "Hf144–O195": 2.51, "Hf152–O261": 2.03}, "broken_bonds_angstrom": {"In5–O195": 3.32, "In27–O207": 2.84, "Zn44–O110": 2.55, "Hf152–O231": 3.5}}, {"eV_higher": 0.54, "net_spin_moment_mu_B": 1, "new_bonds_angstrom": {"In5–O260": 2.35, "In24–O231": 2.08, "In36–O222": 2.26, "Zn44–O261": 2.0, "Zn53–O261": 2.17, "O99–Hf162": 2.31, "Hf144–O195": 2.51, "Hf152–O261": 2.04}, "broken_bonds_angstrom": {"In5–O195": 3.34, "Zn44–O110": 2.54, "Zn53–O99": 2.81, "Hf152–O231": 3.41, "Hf158–O219": 3.09}}, {"eV_higher": 0.7, "net_spin_moment_mu_B": 1, "new_bonds_angstrom": {"In5–O260": 2.39, "In24–O231": 2.27, "In27–O238": 2.4, "In31–O244": 2.23, "In35–O230": 2.17, "Zn44–O261": 1.96, "O99–Hf162": 2.34, "Hf144–O195": 2.52, "Hf149–O186": 2.07, "Hf155–O261": 2.45, "Hf157–O244": 2.37, "Hf169–O261": 2.16}, "broken_bonds_angstrom": {"In5–O195": 3.33, "In32–O230": 3.13, "Zn44–O186": 3.67, "Hf152–O231": 3.04, "Hf155–O238": 3.53}}, {"eV_higher": 0.81, "net_spin_moment_mu_B": 1, "new_bonds_angstrom": {"In31–O244": 2.29, "In35–O230": 2.25, "O99–Hf162": 2.16, "Hf149–O186": 2.17, "Hf169–O261": 2.09}, "broken_bonds_angstrom": {"In32–O230": 2.84, "Zn44–O186": 3.48, "Zn53–O99": 2.6, "O106–Hf162": 2.87, "Hf155–O238": 3.32, "Hf158–O219": 3.24}}]}}, {"charge": "−2", "formation_energy_eV": {"HSE06": 4.56, "HISS": 5.57}, "in_HSE06": {"net_spin_moment_mu_B": 0, "atoms": [{"atom": "O261", "bonds_angstrom": {"Zn44": 2.043, "Hf169": 2.049, "Hf155": 2.056}, "bond_angles_degrees": [101.2, 112.5, 137.5], "iao_charge": -0.9}, {"atom": "In5", "bonds_angstrom": {"O250": 2.017, "O105": 2.055, "O249": 2.069, "O260": 2.383, "O191": 2.386}, "iao_charge": 1.19, "iao_charge_in_the_clean_stack": 1.2}, {"atom": "O195", "bonds_angstrom": {"In2": 2.115, "In15": 2.144, "Hf143": 2.168, "Hf144": 2.534}, "bond_angles_degrees": [84.4, 91.3, 94.4, 104.2, 114.6, 141.2], "iao_charge": -0.84, "iao_charge_in_the_clean_stack": -0.85}, {"atom": "In9", "bonds_angstrom": {"O132": 2.052, "O260": 2.133, "O65": 2.133, "O83": 2.201, "O250": 2.347, "O121": 2.364}, "iao_charge": 1.16, "iao_charge_in_the_clean_stack": 1.18}, {"atom": "O218", "bonds_angstrom": {"Ga20": 2.017, "In15": 2.078, "Zn42": 2.082}, "bond_angles_degrees": [96.6, 100.4, 156.6], "iao_charge": -0.94, "iao_charge_in_the_clean_stack": -0.91}, {"atom": "In32", "bonds_angstrom": {"O192": 2.075, "O70": 2.121, "O231": 2.147, "O75": 2.155, "O93": 2.217, "O233": 2.305}, "iao_charge": 1.17, "iao_charge_in_the_clean_stack": 1.17}, {"atom": "O230", "bonds_angstrom": {"Zn50": 1.949, "Hf155": 2.09, "In35": 2.15, "Zn44": 2.168}, "bond_angles_degrees": [86.7, 95.7, 96.1, 113.8, 125.4, 140.3], "iao_charge": -1.01, "iao_charge_in_the_clean_stack": -0.99}, {"atom": "In36", "bonds_angstrom": {"O220": 2.051, "O69": 2.091, "O240": 2.144, "O102": 2.174, "O222": 2.339}, "iao_charge": 1.19, "iao_charge_in_the_clean_stack": 1.18}], "new_bonds_angstrom": {"In5–O260": 2.38, "In24–O231": 2.19, "In27–O238": 2.39, "In35–O230": 2.15, "In36–O222": 2.34, "Zn44–O261": 2.04, "Zn49–O98": 2.13, "Zn50–O125": 2.08, "Zn53–O67": 2.07, "O99–Hf149": 2.62, "O99–Hf162": 2.37, "Hf141–O186": 2.22, "Hf142–O186": 2.19, "Hf144–O195": 2.53, "Hf151–O189": 2.5, "Hf152–O189": 2.15, "Hf155–O261": 2.06, "Hf157–O208": 2.79, "Hf169–O261": 2.05}, "broken_bonds_angstrom": {"In5–O195": 3.34, "In9–O218": 2.83, "In32–O230": 3.23, "In36–O181": 2.78, "Zn44–O186": 4.49, "Zn53–O99": 3.05, "O98–Hf169": 3.22, "Hf141–O208": 3.32, "Hf152–O231": 3.27, "Hf155–O238": 3.79, "Hf158–O219": 3.05}, "largest_move_of_a_host_atom_angstrom": {"within 5 Å": 2.59, "beyond": 0.84}, "included_correction_for_periodic_images_eV": 0.1, "near_atoms_angstrom": {"O67": [0.24, 0.34], "O189": [0.56, 1.19, -0.71], "Hf141": [-0.86, -0.35, -1.34], "Hf152": [1.77, 0.22, 0.79], "O261": [-1.94, 0.84, 1.16], "Zn53": [-1.46, -1.95, 1.15], "O186": [-1.83, 1.64, -1.24], "O184": [0.57, -1.62, -2.17], "Hf155": [-0.96, 2.57, 0.64], "O192": [2.27, 1.32], "O94": [-2.54, -1.19, -0.34], "O224": [2.74, -1.05, -0.46], "Hf145": [1.26, -2.82, -0.63], "O135": [-0.37, 0.58, -3.18], "Zn44": [-1.32, 0.61, 3.1], "O110": [-1.17, -1.47, 2.97], "Hf169": [-3.65, 0.55, 0.08], "O231": [0.53, 0.66, 3.78], "O233": [3.06, 0.79, 2.39], "O230": [-1.47, 2.73, 2.66], "In32": [2.4, 3.29], "In35": [-3.46, 2.63, 3.46], "O222": [2.34, -1.12, 5.08], "Zn50": [4.46, 3.45], "O102": [0.96, -3.78, 4.26], "O75": [3.7, 3.16, 3.26], "O70": [0.94, 4.29, 3.9], "O93": [2.22, 2.24, 5.43], "In36": [2.68, -3.39, 5.54], "O220": [1.49, -3.17, 7.2], "O69": [4.59, -2.94, 6.26], "O240": [3.26, -5.43, 5.84], "O83": [3.2, 10.29], "Hf143": [-5.25, -0.01, -9.88], "Zn42": [4.06, -0.24, 10.46], "Hf144": [2.71, -1.33, -10.87], "O260": [-5.3, 1.16, 9.91], "O105": [-2.97, -0.59, 11.16], "O65": [5.39, 4.42, 9.3], "O121": [-3.38, 3.48, 11.0], "Ga20": [2.18, 1.83, 11.69], "In9": [5.3, 3.01, 10.89], "O195": [4.9, -0.49, -11.82], "O218": [3.91, 0.92, 12.18], "In5": [-4.53, 0.41, 12.04], "O249": [5.38, -1.3, 11.64], "In15": [3.98, 1.33, -12.46], "O191": [-3.09, -0.15, -12.82], "O132": [4.96, 4.57, 12.18], "O250": [-4.84, 2.2, 12.92], "In2": [4.7, -2.1, -13.18]}}, "higher_forms_without_the_electronic_search": {"HSE06": [{"eV_higher": 0.05, "net_spin_moment_mu_B": 0, "new_bonds_angstrom": {"In35–O230": 2.14, "Zn50–O125": 2.06, "Zn53–O261": 2.16, "O67–Hf142": 2.45, "O67–Hf151": 2.6, "O67–Hf155": 2.37, "Hf141–O186": 2.66, "Hf141–O261": 2.14, "Hf145–O261": 2.27, "Hf152–O261": 2.06}, "broken_bonds_angstrom": {"In32–O230": 3.14, "O67–Hf145": 4.03, "Hf155–O238": 3.75}}], "r²SCAN": [{"eV_higher": 0.04, "net_spin_moment_mu_B": 0, "new_bonds_angstrom": {"In5–O260": 2.45, "In35–O230": 2.15, "Zn50–O125": 2.03, "Zn53–O261": 2.1, "O67–Hf151": 2.65, "O67–Hf155": 2.33, "O99–Hf162": 2.55, "Hf141–O186": 2.49, "Hf141–O261": 2.2, "Hf144–O195": 2.55, "Hf145–O261": 2.26, "Hf152–O261": 2.06, "Hf175–O189": 2.73}, "broken_bonds_angstrom": {"In5–O195": 3.28, "In32–O230": 3.24, "O67–Hf145": 4.04, "Hf155–O238": 3.78, "Hf158–O219": 3.05}}, {"eV_higher": 0.92, "net_spin_moment_mu_B": 0, "new_bonds_angstrom": {"In5–O260": 2.38, "In24–O231": 2.24, "In27–O238": 2.35, "In31–O244": 2.19, "In35–O230": 2.15, "Zn44–O261": 1.92, "Zn49–O98": 2.1, "Zn50–O125": 2.1, "O99–Hf162": 2.23, "Hf144–O195": 2.51, "Hf149–O186": 2.08, "Hf155–O261": 2.16, "Hf157–O244": 2.26, "Hf169–O261": 2.03}, "broken_bonds_angstrom": {"In5–O195": 3.34, "In32–O230": 3.17, "Zn44–O186": 4.2, "Zn53–O99": 2.57, "O71–Hf157": 2.92, "O98–Hf169": 2.89, "O125–Hf155": 2.88, "Hf152–O231": 3.1, "Hf155–O238": 3.57}}, {"eV_higher": 1.14, "net_spin_moment_mu_B": 0, "new_bonds_angstrom": {"In5–O260": 2.32, "In13–O261": 2.2, "In24–O231": 2.02, "In36–O222": 2.27, "Zn44–O261": 1.96, "Zn53–O261": 2.05, "Zn54–O96": 2.25, "O99–Hf162": 2.28, "Hf144–O195": 2.49, "Hf152–O261": 2.02}, "broken_bonds_angstrom": {"In5–O195": 3.36, "Zn44–O110": 3.05, "Zn53–O99": 2.86, "Hf152–O231": 3.48, "Hf158–O219": 3.05}}]}}], "to_add_to_HSE06's_formation_energies_eV": {"with O from amorphous HfO₂ that is in equilibrium with the element Hf": 5.2}, "agreement_of_the_functionals": {"formation_energies_of_one_sign": "3 of 3"}, "run_times": ["r²SCAN relaxation in our DFT code, 29 runs (260 to 261 atoms): 135 to 1,836 s each on 16 vCPUs (AMD EPYC, AMD EPYC 9755, Intel Xeon).", "search of the defect's forms with the learned potential PET-MAD, 2 runs (261 atoms): 299 to 462 s each on 16 vCPUs (Intel Xeon).", "r²SCAN single point with a search for lower states in our DFT code, 6 runs (260 to 261 atoms): 209 to 417 s each on 32 vCPUs (AMD EPYC, AMD EPYC 9755, Intel Xeon).", "r²SCAN rough single points on the proposed forms in our DFT code, 8 runs (261 atoms): 146 to 546 s each on 16 vCPUs (AMD EPYC, AMD EPYC 9755, Intel Xeon, Intel Xeon 6975P-C).", "r²SCAN relaxation in our DFT code, 9 runs (260 to 261 atoms): 15 to 30 s each on one H100.", "relaxations with a learned potential, and not DFT, 6 runs (261 atoms): 9 to 19 s each on one shared H100.", "HSE06 relaxation in our DFT code (260 atoms): 35 s on one H200.", "HSE06 single point with a search for lower states in our DFT code (260 atoms): 1,199 s on 32 vCPUs (AMD EPYC).", "HSE06 relaxation in our DFT code, 5 runs (261 atoms): 376 to 2,179 s each on 32 vCPUs (AMD EPYC, Intel Xeon).", "HSE06 single point with a search for lower states in our DFT code, 5 runs (261 atoms): 64 to 173 s each on one H100.", "HISS single point with a search for lower states in our DFT code, 3 runs (261 atoms): 81 to 86 s each on one H100.", "HISS single point with a search for lower states in our DFT code (260 atoms): 1,479 s on 32 vCPUs (AMD EPYC).", "TASK single point with a search for lower states in our DFT code, 3 runs (261 atoms): 19 s each on one H100.", "TASK single point with a search for lower states in our DFT code (260 atoms): 177 s on 32 vCPUs (AMD EPYC).", "HSE06 relaxation in our DFT code, 4 runs (520 to 521 atoms): 41 to 225 s each on one H100."]}